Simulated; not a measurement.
{"formula": "MgSb2O6", "space_group": "P4_2/mnm", "property": "Raman spectrum", "method": {"name": "harmonic modes at Γ, from force constants, Born charges and Raman tensors by perturbation theory in r²SCAN, with Placzek's formula for a powder's areas at 532 nm and 300 K, off resonance", "program": "The DFT code, with our own scripts for the modes, their symmetries and their areas", "known_error": "In our tests on 40 insulators, half of 110 measured Raman lines were met within 1.4%, and nine in ten within 7%; the line of largest area was the one that is measured strongest in 8 of 10 crystals (whose spectra we took from memory), and no efficiency was set against a measured one."}, "notes": ["Strongest means of largest area. Widths aren't calculated, and a narrow line may stand taller.", "Only a few kinds of bond are examined in naming a mode's motion, so it may also stretch others.", "The values leave out spin–orbit coupling.", "The remaining notes are on the crystal's structure and ground state.", "The gap in r²SCAN is typically 20 to 30% too narrow, by our tests."], "caution": "Some of these results are doubtful; see the notes after them.", "values": {"lines_allowed_by_symmetry": 16, "strongest_line_cm-1": 530, "strongest_line_percent_of_area": 46, "strongest_line_efficiency_1e-9_per_cm_per_sr": 180, "total_efficiency_1e-9_per_cm_per_sr": 400, "lines": [{"frequency_cm-1": 114, "symmetry": "Eg", "area_percent_of_strongest": "<1", "kinetic_energy_and_motion": "Sb 89%"}, {"frequency_cm-1": 125, "symmetry": "B1g", "area_percent_of_strongest": "<1", "kinetic_energy_and_motion": "O 100%"}, {"frequency_cm-1": 237, "symmetry": "Eg", "area_percent_of_strongest": "<1", "kinetic_energy_and_motion": "Sb 65%, O 35%"}, {"frequency_cm-1": 249, "symmetry": "B2g", "area_percent_of_strongest": 4, "kinetic_energy_and_motion": "Sb 79%, O 21%"}, {"frequency_cm-1": 290, "symmetry": "Eg", "area_percent_of_strongest": 11, "kinetic_energy_and_motion": "O 65%, Sb 35%"}, {"frequency_cm-1": 320, "symmetry": "A1g", "area_percent_of_strongest": 4, "kinetic_energy_and_motion": "Sb 97%"}, {"frequency_cm-1": 322, "symmetry": "B1g", "area_percent_of_strongest": 6, "kinetic_energy_and_motion": "O 100%"}, {"frequency_cm-1": 468, "symmetry": "Eg", "area_percent_of_strongest": "<1", "kinetic_energy_and_motion": "O 96%"}, {"frequency_cm-1": 530, "symmetry": "A1g", "area_percent_of_strongest": 100, "kinetic_energy_and_motion": "O 99%; stretches Mg–O"}, {"frequency_cm-1": 555, "symmetry": "Eg", "area_percent_of_strongest": "<1", "kinetic_energy_and_motion": "O 98%; stretches Sb–O"}, {"frequency_cm-1": 610, "symmetry": "B2g", "area_percent_of_strongest": 7, "kinetic_energy_and_motion": "O 87%; stretches Mg–O and Sb–O"}, {"frequency_cm-1": 639, "symmetry": "Eg", "area_percent_of_strongest": "<1", "kinetic_energy_and_motion": "O 94%; stretches Sb–O"}, {"frequency_cm-1": 657, "symmetry": "A1g", "area_percent_of_strongest": 26, "kinetic_energy_and_motion": "O 100%; stretches Sb–O"}, {"frequency_cm-1": 722, "symmetry": "B2g", "area_percent_of_strongest": "<1", "kinetic_energy_and_motion": "O 95%; stretches Sb–O and Mg–O"}, {"frequency_cm-1": 730, "symmetry": "A1g", "area_percent_of_strongest": 58, "kinetic_energy_and_motion": "O 98%; stretches Sb–O"}, {"frequency_cm-1": 799, "symmetry": "B2g", "area_percent_of_strongest": "<1", "kinetic_energy_and_motion": "O 97%; stretches Sb–O"}], "optical_modes_by_where_symmetry_allows_them": {"Raman": "4A1g + 2B1g + 4B2g + 6Eg", "infrared": "4A2u + 8Eu", "neither Raman nor infrared": "A1u + 2A2g + 5B1u + B2u"}, "mean_electronic_permittivity": 3.82}, "structure": {"cell": {"a": 4.668, "c": 9.264}, "sites": [["Mg", "2a", 0, 0, 0], ["Sb", "4e", 0, 0, 0.3323], ["O", "4f", 0.3101, 0.3101, 0], ["O", "8j", 0.3016, 0.3016, 0.328]], "relaxed_in": "r²SCAN", "starting_structure": "a measured one from the Crystallography Open Database"}, "ground_state": {"method": "r²SCAN", "program": "dft", "energy_above_hull_meV_per_atom": 0, "magnetic_order": "none"}, "notes_on_the_results": {"notes": ["In the vibration at 530 cm⁻¹, with the largest move of an atom taken as 0.1 Å, the first-order changes of length include −0.01 to +0.05 Å for Sb–O (1.98 to 2.00 Å long) and −0.10 to 0.00 Å for Mg–O (2.05 to 2.06 Å long).", "For the three strongest lines, the sites with at least 15% of the kinetic energy are: O2 (99%) in the A1g line at 530 cm⁻¹; O1 (84%) in the A1g line at 730 cm⁻¹; O2 (85%) and O1 (15%) in the A1g line at 657 cm⁻¹. An element's sites are numbered in the structure's order.", "With a least direct gap of only 2.11 eV in r²SCAN, the Raman strengths are rough, and in our test a gap of 1.2 eV gave ZnO the wrong strongest line. They grow fast as a gap narrows, so any error in the gap shows in them, and a laser of 2.33 eV that is near the real gap, or above it, gives other strengths, by resonance.", "A separate calculation of its harmonic spectrum, by frozen waves, found no imaginary mode at its own wavevectors."]}, "run_times": {"this_property": ["r²SCAN DFPT Γ-point phonons, permittivity and Born charges with their ground state (18 atoms, 64 k-points, further k-points of its own for the field's response): 41 s on 16 vCPUs (AMD EPYC).", "r²SCAN DFPT Raman tensors and χ⁽²⁾ with their ground state (18 atoms, 75 k-points, 196-point k-mesh for the density and further k-points of its own for the field's response): 80 s on 16 vCPUs (AMD EPYC).", "Together these used 32 vCPU-minutes."]}}